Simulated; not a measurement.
{"formula": "La2AgSn", "space_group": "Fm-3m", "property": "relaxed structure and formation energy", "method": {"name": "r²SCAN", "program": "dft", "known_error": "On alloys and other crystals with few anions or none in our tests, it missed measured formation enthalpies by 0.05 eV per atom and volumes by 1.5% on average. Its competing phases and elements may have used any of our builds. Put on one zero, their energies agreed within 0.13 meV per atom in nine of ten, but about one magnetic run in fifty ended in another state."}, "notes": ["A learned potential took the relaxation's first steps, and DFT finished it. No distortion of lower symmetry was looked for, except any that an order of spins or orbitals brings, so the crystal may be unstable against one.", "The values with spin–orbit coupling rest on a further run, with no atom moved and the spins started along c. All the others leave it out.", "The hull is built from a list of measured and predicted phases of these elements, in the same method. Most of those were relaxed by a learned potential and then loosely by DFT, which in a few left the potential's cell as it was.", "In our tests the cohesive energies of 22 transition metals missed by 0.4 eV per atom on average, and a compound carries its elements' errors in proportion.", "The states at the Fermi level are averaged over about 0.1 eV.", "The formation energy is relative to double hcp La, fcc Ag and grey Sn.", "Our list of phases has no other structure of this formula, so none was compared.", "The relaxed crystal is itself among the listed phases, one from the Materials Project.", "r²SCAN puts grey tin, the reference for Sn, about 0.1 eV per atom too far below white tin, the metal (against the real difference in Mehl et al., arXiv:2010.07168). So a metal's formation energy can be about 0.1 eV too high for each Sn atom, as our fit to measured intermetallics also finds, with a wide scatter. That changes its energy above the hull only where elemental Sn is a competing phase."], "caution": "Some of these results are doubtful; see the notes after them.", "values": {"formation_energy_eV_per_atom": -0.606, "energy_above_hull_meV_per_atom": 56, "cohesive_energy_eV_per_atom": 4.1, "band_gap_eV": 0.0, "states_at_fermi_level_per_eV_per_atom": 0.44, "unenhanced_sommerfeld_coefficient_mJ_per_K2_per_mol_of_atoms": 1.03, "density_g_per_cm3": 7.07, "volume_Å3_per_atom": 29.61, "magnetic_order": "ferromagnetic", "kind_of_order_is_decided_in_this_method": true, "net_moment_μB_per_formula_unit": 0.96, "formation_energy_with_spin_orbit_eV_per_atom": -0.608, "band_gap_with_spin_orbit_eV": 0.0, "states_at_fermi_level_with_spin_orbit_per_eV_per_atom": 0.44, "dimensions_of_bonding": 3, "is_polar": false, "nearest_neighbours_Å": {"La–Ag": 3.38, "La–Sn": 3.38}, "neighbours": {"La": "4 Ag at 3.38 Å, 4 Sn at 3.38 Å and 6 La at 3.90 Å", "Ag": "8 La at 3.38 Å [cube]", "Sn": "8 La at 3.38 Å [cube]"}, "shortest_distances_of_other_pairs_Å": {"Ag–Sn": 3.9}, "lowest_mixture_of_other_formulas": [{"formula": "La4Sn3", "space_group": "I-43d", "share_of_atoms": 0.583, "formation_energy_eV_per_atom": -0.931, "structure_is_by_analogy": true}, {"formula": "LaAg2", "space_group": "Imma", "share_of_atoms": 0.25, "formation_energy_eV_per_atom": -0.3, "structure_is_from": "the Materials Project"}, {"formula": "LaAg", "space_group": "Pnma", "share_of_atoms": 0.167, "formation_energy_eV_per_atom": -0.268, "structure_is_by_analogy": true}], "energy_above_that_mixture_meV_per_atom": 56}, "structure": {"cell": {"a": 7.796}, "sites": [["La", "8c", 0.25, 0.25, 0.25], ["Ag", "4a", 0, 0, 0], ["Sn", "4b", 0.5, 0.5, 0.5]], "relaxed_in": "r²SCAN", "before_relaxation": {"source": "a calculated one from the Materials Project", "space_group": "Fm-3m", "cell": {"a": 7.812}, "sites": [["La", "8c", 0.25, 0.25, 0.25], ["Ag", "4a", 0, 0, 0], ["Sn", "4b", 0.5, 0.5, 0.5]]}}, "notes_on_the_results": {"notes": ["DFT often gives a metal weak moments that the real one lacks, so this one's may not be real."]}, "run_times": {"relaxation_and_ground_state": ["The learned potential PET-MAD, first guess at the structure, which DFT may not use (4 atoms): 13 s on 4 vCPUs (AMD EPYC).", "r²SCAN single point, 10 runs: from 5 s (4 atoms, 4×4×4 k-mesh, spin-polarised) to 47 s (8 atoms, 256 k-points, spin-polarised, light settings) on 4 vCPUs (AMD EPYC), summing to 2.8 min.", "r²SCAN relaxation, 2 runs (4 atoms, 4 steps): 15 s (7×7×7 k-mesh, spin-polarised) and 15 s (12×12×12 k-mesh) on 4 vCPUs (AMD EPYC).", "r²SCAN relaxation (4 atoms, 12×12×12 k-mesh, spin-polarised, 3 steps): 12 s on 16 vCPUs (AMD EPYC).", "r²SCAN single point with band energies (4 atoms, 12×12×12 k-mesh, bands at 72 k-points, spin-polarised): 28 s on 4 vCPUs (AMD EPYC).", "r²SCAN single point with density of states (4 atoms, 11×11×11 k-mesh, spin-polarised): 16 s on 4 vCPUs (AMD EPYC).", "r²SCAN+SOC single point with density of states (4 atoms, 11×11×11 k-mesh): 24 s on 16 vCPUs (AMD EPYC).", "Together these used 27 vCPU-minutes."]}}